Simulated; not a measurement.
{"formula": "Hf3RhO", "space_group": "Cmcm", "property": "orbital make-up of the electronic states", "method": {"name": "r²SCAN, with Löwdin's projections of the states", "program": "our DFT code", "known_error": "In our tests on 61 crystals, our DFT code and VASP agreed within 0.05 eV on a centre and 1 point on a share nine times in ten, but another choice of orbitals often changes a share by 10 to 60% of itself, and typically moves a centre by 0.1 eV, or by 0.3 for an early metal's d and 0.7 for a metal's p."}, "notes": ["Our DFT code projects the states on free atoms' orbitals, made orthogonal by Löwdin's method, and our own script averages over energy, so counts and shares are approximate.", "A shell's centre is the mean energy of the middle 80% of its filled states, over all its element's atoms, and its marks are the means around their 10% and 90% points. Its count includes its share of the bonds, so a formally empty shell has one too.", "What a shell has below the lowest energy that is counted, as in the 2s bands of N, O and F, is left out, so its count can be short.", "Energies are from the Fermi level, and states are counted down to −12 eV. A shell may have gaps between its marks, so its centre is a mean and needn't be a level. Weight in a distant band can pull a mark far out, and the centre too.", "Densities of states are of both spins, and are converged to about 5%, except beside narrow peaks and in dips. Those at the Fermi level are averaged over about 0.1 eV, so beside a steep edge they take in its tail.", "The rest of the states lies in shells that aren't named, such as most elements' outer s, or in no orbital, as between the atoms. Most metals' empty p shells aren't projected on, so their neighbours' counts and shares take in part of that weight.", "These states are calculated without spin–orbit coupling, which would split Hf 5d."], "values": {"filled_shells": {"Hf 5d": {"electrons_per_atom": 2.8, "centre_eV": -2.52, "lower_mark_eV": -6.5, "upper_mark_eV": -0.5}, "Rh 4d": {"electrons_per_atom": 8.2, "centre_eV": -3.41, "lower_mark_eV": -4.2, "upper_mark_eV": -1.7}, "O 2p": {"electrons_per_atom": 4.8, "centre_eV": -7.49, "lower_mark_eV": -8.2, "upper_mark_eV": -5.2}}, "states_at_the_fermi_level_per_eV_per_atom": 0.41, "mean_states_per_eV_per_atom_in_ranges_from_the_fermi_level": {"−1.5 to 0 eV": 0.6, "−0.3 to 0 eV": 0.47, "0 to 0.3 eV": 0.41, "0 to 1.5 eV": 0.6}, "shares_at_the_fermi_level_percent": {"Hf 5d": 70, "Rh 4d": 17, "O 2p": 2, "the rest": 11}, "states_at_the_fermi_level_per_eV_per_atom_of_its_element": {"Hf 5d": 0.47, "Rh 4d": 0.35, "O 2p": 0.046}}, "structure": {"cell": {"a": 3.312, "b": 11.107, "c": 8.822}, "sites": [["Hf", "4c", 0, 0.0565, 0.25], ["Hf", "8f", 0, 0.3639, 0.059], ["Rh", "4c", 0, 0.7516, 0.25], ["O", "4a", 0, 0, 0]], "relaxed_in": "r²SCAN", "starting_structure": "a calculated one from the Alexandria database"}, "ground_state": {"method": "r²SCAN", "program": "our DFT code", "energy_above_hull_meV_per_atom": 24, "magnetic_order": "none"}, "notes_on_the_results": {"notes": ["Within 1.5 eV of the Fermi level the density of states, per eV and atom and averaged over about 0.1 eV, is highest (0.81) at −1.15 eV. It stays above half of that from −1.38 to +0.03 eV. Within 1.5 eV of the Fermi level it is lowest (0.32) at −1.45 eV."]}, "run_times": {"this_property": ["Our DFT code, r²SCAN single point with density of states (10 atoms, 484 k-points, 3,528-point k-mesh for the density of states): 62 s on 16 vCPUs (Intel Xeon)."]}}